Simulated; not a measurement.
{"formula": "Ti5TaCo6", "space_group": "Cmmm", "property": "plasma frequency and Fermi velocity", "method": {"name": "r²SCAN", "program": "The DFT code and BoltzTraP2 26.3.1", "known_error": "In our tests on 28 metals, its plasma frequencies missed the measured ones by 13% in the median and were mostly too high, most of all in the magnets Fe and FeSn, at 1.7 and 2.6 times the measured."}, "notes": ["BoltzTraP2 interpolated the bands from 10912 irreducible k-points. The sums over the Fermi surface are at 300 K, without spin–orbit coupling. The plasma frequency is Drude's, unscreened. All electrons are taken to have one mean free path λ, which isn't calculated. Correlations that make electrons heavier are left out.", "These are the figures of the magnetic order that is given, and can change much with that order.", "The remaining notes are on the crystal's structure and ground state.", "r²SCAN puts the magnetic metals Cr, Fe and Co too low in energy beside many of their compounds, so one that has been made can seem unstable, most of all where that element is among its competing phases.", "r²SCAN can give a metal moments that are too large, or that the real one lacks, and can choose the wrong order."], "structure": {"cell": {"a": 4.244, "b": 12.728, "c": 6.008}, "sites": [["Ti", "2a", 0, 0, 0], ["Ti", "4i", 0, 0.3331, 0], ["Ti", "4j", 0, 0.3324, 0.5], ["Ta", "2d", 0, 0, 0.5], ["Co", "4l", 0, 0.5, 0.2464], ["Co", "8n", 0, 0.1675, 0.248]], "relaxed_in": "r²SCAN", "starting_structure": "a calculated one from the Alexandria database"}, "values": {"plasma_frequency_eV": 3.89, "rms_fermi_velocity_1e5_m_per_s": 3.39, "resistivity_times_mean_free_path_1e-16_ohm_m2": 11.9, "lowest_plasma_frequency_eV": 3.85, "highest_plasma_frequency_eV": 3.96, "resistivity_times_mean_free_path_along_best_axis_1e-16_ohm_m2": 11.8, "resistivity_times_mean_free_path_along_worst_axis_1e-16_ohm_m2": 12.0, "spin_polarisation_of_current_percent": 40}, "ground_state": {"method": "r²SCAN", "program": "dft", "energy_above_hull_meV_per_atom": 9, "magnetic_order": "ferromagnetic"}, "notes_on_the_results": {"notes": ["The plasma frequency is 3.96 eV along c, 3.86 along a and 3.85 along b, with a root mean square of 3.89.", "The resistivity times λ is 11.8 × 10⁻¹⁶ Ω m² along a, 11.9 along b and 12.0 along c, with a harmonic mean of 11.9.", "The mean plasma frequency is 3.26 eV for the majority spin and 2.13 eV for the minority spin, which add in squares. In these sums the two spins have 0.59 and 0.09 states per eV and atom, with root-mean-square velocities of 3.05 and 4.99 × 10⁵ m/s. With one relaxation time, the current's spin polarisation is 40%, in favour of the majority spin."]}, "run_times": {"this_property": ["r²SCAN single point with band energies, 48 runs (12 atoms, 576 k-points, spin-polarised): from 28 s (bands at 88 k-points) to 72 s (bands at 436 k-points) on 16 vCPUs (AMD EPYC), summing to 34 min.", "BoltzTraP2, band interpolation and Boltzmann transport, 4 runs (12 atoms, 18 bands): from 6 s (88 irreducible k-points) to 17 s (1,463 irreducible k-points) on 4 vCPUs (Intel Xeon), summing to 37 s.", "BoltzTraP2, band interpolation and Boltzmann transport, 2 runs (12 atoms, 18 bands): 58 s (4,048 irreducible k-points) and 6.7 min (10,912 irreducible k-points) on 32 vCPUs (Intel Xeon).", "Together these used 13 vCPU-hours."]}}